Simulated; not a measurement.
{"formula": "C6H6AgN3O5", "space_group": "P-1", "property": "relaxed structure and formation energy", "method": {"name": "r²SCAN+rVV10", "program": "dft", "known_error": "On molecular and organic crystals with hydrogen in our tests, none with a Hubbard U, it put 14 formation energies 0.1 eV per atom below their measured enthalpies, and made volumes 5% too small, on average. Its competing phases and elements may have used any of our builds. Put on one zero, their energies agreed within 0.13 meV per atom in nine of ten, but about one magnetic run in fifty ended in another state."}, "notes": ["The hull is built from a list of measured and predicted phases of these elements, in the same method. Most of those were relaxed by a learned potential and then loosely by DFT, which in a few left the potential's cell as it was.", "In our tests the cohesive energies of 22 transition metals missed by 0.4 eV per atom on average, and a compound carries its elements' errors in proportion.", "The formation energy leaves out zero-point energy, which matters with so much hydrogen, and in our tests those of compounds rich in N–H bonds lay 0.06 to 0.19 eV per atom below their measured enthalpies.", "The cohesive energy is relative to free atoms, and not to free molecules.", "An organic compound can lie far above the hull and still keep, since its bonds change only over high barriers.", "The groups are judged by their atoms' distances, and leave out bonds to metals.", "A label such as C1 counts that element's sites, in the structure's order.", "The formation energy is relative to fcc Ag, graphite, O₂ molecules, N₂ molecules and H₂ molecules.", "Our list of phases has no other structure of this formula, so none was compared.", "r²SCAN+rVV10 puts Cu's and Ag's filled d levels too high, so such a compound's gap is typically 0.6 to 1.1 eV too narrow, and can close."], "values": {"formation_energy_eV_per_atom": -0.354, "energy_above_hull_meV_per_atom": 344, "cohesive_energy_eV_per_atom": 4.74, "band_gap_eV": 2.01, "gap_is_direct": true, "least_direct_gap_eV": 2.01, "density_g_per_cm3": 2.59, "volume_Å3_per_atom": 9.42, "magnetic_order": "none", "covalent_groups_of_non_metals_per_formula_unit": {"C6H6N2O2": 1, "NO3": 1}, "dimensions_of_bonding": 0, "is_polar": false, "nearest_neighbours_Å": {"N–H": 1.01, "C–H": 1.08, "O–N": 1.25, "C–O": 1.26, "C–N": 1.32, "C–C": 1.37, "Ag–O": 2.2}, "neighbours": {"Ag": "5 O (2 at 2.20 to 2.21, 1 at 2.53 and 2 at 2.87 Å, the nearest two 163° apart) and 1 Ag at 2.79 Å [1 more O at 3.05 Å]", "C1": "1 H at 1.08 Å, 1 N at 1.35 Å and 1 C at 1.37 Å (N–C–C 120°)", "C2 and C4": "1 H at 1.08 Å and 2 C at 1.37 to 1.40 Å (C–C–C 117 to 123°)", "C3": "2 N at 1.32 and 1.36 Å and 1 C at 1.42 Å", "C5": "3 C (1 at 1.38, 1 at 1.42 and 1 at 1.49 Å)", "C6": "2 O at 1.26 and 1.27 Å (126° apart) and 1 C at 1.49 Å", "O1 and O4": "1 N at 1.25 to 1.27 Å", "O2": "1 C at 1.26 Å and 1 Ag at 2.21 Å (C–O–Ag 125°)", "O3": "1 C at 1.27 Å and 2 Ag at 2.20 and 2.87 Å", "O5": "1 N at 1.25 Å and 2 Ag at 2.53 and 2.87 Å", "N1": "1 H at 1.04 Å and 2 C at 1.35 and 1.36 Å (C–N–C 124°)", "N2": "2 H at 1.01 and 1.02 Å (122° apart) and 1 C at 1.32 Å", "N3": "3 O (2 at 1.25 and 1 at 1.27 Å)", "H1, H4 and H6": "1 C at 1.08 Å", "H2": "1 N at 1.04 Å, facing 1 O at 1.71 Å (N–H···O 164°)", "H3 and H5": "1 N at 1.01 to 1.02 Å, facing 1 O at 1.94 to 1.97 Å (N–H···O 126 to 173°)"}, "shortest_distances_of_other_pairs_Å": {"Ag–C": 3.06, "Ag–N": 3.16}, "lowest_mixture_of_other_formulas": [{"formula": "C3H3O3N3", "space_group": "C2/c", "share_of_atoms": 0.429, "formation_energy_eV_per_atom": -0.711, "structure_is_from": "the Materials Project"}, {"formula": "NH4HCO3", "space_group": "Pccn", "share_of_atoms": 0.357, "formation_energy_eV_per_atom": -0.965, "structure_is_from": "the Materials Project"}, {"formula": "C", "share_of_atoms": 0.131}, {"formula": "Ag", "share_of_atoms": 0.048}, {"formula": "CO2", "space_group": "Pa-3", "share_of_atoms": 0.036, "formation_energy_eV_per_atom": -1.384, "structure_is_from": "the Materials Project"}], "energy_above_that_mixture_meV_per_atom": 344}, "measured": ["The calculation began from the structure of COD 4339034 (doi:10.1021/ic0621594).", "Measured: volume 9.90 Å³/atom (173 K, diffraction)."], "structure": {"cell": {"a": 3.407, "b": 10.457, "c": 11.298, "alpha": 80.94, "beta": 86.51, "gamma": 85.05}, "sites": [["Ag", "2i", 0.0217, 0.415, 0.1082], ["C", "2i", 0.0357, 0.0238, 0.7062], ["C", "2i", 0.0888, 1.004, 0.1758], ["C", "2i", 0.2065, 0.7525, 0.3053], ["C", "2i", 0.2717, 0.9019, 0.1216], ["C", "2i", 0.3393, 0.7775, 0.1828], ["C", "2i", 0.4467, 0.3241, 0.8814], ["O", "2i", 0.1155, 0.3638, 0.3787], ["O", "2i", 0.3384, 0.2885, 0.989], ["O", "2i", 0.3862, 0.4366, 0.8217], ["O", "2i", 0.4294, 0.1762, 0.4378], ["O", "2i", 0.4552, 0.26, 0.2497], ["N", "2i", 0.0208, 0.8545, 0.3536], ["N", "2i", 0.2497, 0.6394, 0.3768], ["N", "2i", 0.3328, 0.2677, 0.3547], ["H", "2i", 0.0469, 0.1021, 0.1284], ["H", "2i", 0.1051, 0.1641, 0.5599], ["H", "2i", 0.1216, 0.63, 0.4612], ["H", "2i", 0.1908, 0.9535, 0.6557], ["H", "2i", 0.3505, 0.5608, 0.3383], ["H", "2i", 0.3689, 0.9161, 0.0279]], "relaxed_in": "r²SCAN+rVV10", "before_relaxation": {"source": "a measured one from the Crystallography Open Database", "space_group": "P-1", "cell": {"a": 3.518, "b": 10.637, "c": 11.32, "alpha": 81.37, "beta": 86.3, "gamma": 83.54}, "sites": [["Ag", "2i", 0.0156, 0.413, 0.1126], ["C", "2i", 0.0365, 0.0274, 0.707], ["C", "2i", 0.0959, 0.9999, 0.1773], ["C", "2i", 0.1906, 0.7505, 0.3017], ["C", "2i", 0.2773, 0.8984, 0.1222], ["C", "2i", 0.3318, 0.7751, 0.1807], ["C", "2i", 0.4589, 0.3271, 0.8844], ["O", "2i", 0.1212, 0.362, 0.3815], ["O", "2i", 0.3357, 0.2916, 0.9888], ["O", "2i", 0.4191, 0.4393, 0.8283], ["O", "2i", 0.4308, 0.1762, 0.4396], ["O", "2i", 0.4543, 0.2579, 0.2525], ["N", "2i", 0.011, 0.8518, 0.351], ["N", "2i", 0.2224, 0.6375, 0.3708], ["N", "2i", 0.3345, 0.2663, 0.3571], ["H", "2i", 0.0663, 0.0845, 0.1356], ["H", "2i", 0.0799, 0.1624, 0.5745], ["H", "2i", 0.144, 0.633, 0.446], ["H", "2i", 0.1631, 0.9611, 0.6668], ["H", "2i", 0.316, 0.577, 0.338], ["H", "2i", 0.3667, 0.9153, 0.041]]}}, "notes_on_the_results": {"notes": ["DFT reaches this structure both by itself and after a learned potential has taken the relaxation's first steps. No distortion of lower symmetry was looked for, except any that an order of spins or orbitals brings, so the crystal may be unstable against one.", "Through its 5 O, Ag shares edges with 2 Ag, and corners with 2 N. Through its 3 O, N3 shares corners with 2 Ag. That count leaves out C.", "The strongest bonds, judged by their lengths, form separate Ag₂C₁₂O₁₀N₆H₁₂ groups, and the shortest contact between those is O–H at 1.71 Å. Between atoms other than H it is O–N at 2.72 Å.", "The relaxed crystal is itself among the listed phases, and the Materials Project or the COD lists a sample in its space group.", "No moments survive from a start with parallel spins.", "The band gap is direct, at the zone-boundary point k = (0.5, 0.5, 0.5). The valence bands are as high at the zone-boundary point k = (0.5, 0, 0.5), to within 0.01 eV. Here k is in the reciprocal axes of the conventional cell."]}, "run_times": {"relaxation_and_ground_state": ["The learned potential PET-MAD, first guess at the structure, which DFT may not use (42 atoms): 26 s on 4 vCPUs (Intel Xeon).", "r²SCAN+rVV10 single point, 2 runs (42 atoms, 24 k-points, spin-polarised): 8 to 11 s each on 16 vCPUs.", "r²SCAN+rVV10 relaxation, 5 runs (42 atoms): from 8 s (24 k-points, 2 steps) to 26 s (24 k-points, 15 steps) on 16 vCPUs (AMD EPYC), summing to 91 s.", "r²SCAN+rVV10 single point with band energies, 2 runs (42 atoms, 24 k-points): 14 s (bands at 45 k-points) and 21 s (bands at 100 k-points) on 16 vCPUs (AMD EPYC).", "Together these used 40 vCPU-minutes."]}}